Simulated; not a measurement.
{"subject": "A step of wet etching: the Si–Si bond of SiH(SiH₃)₂–SiH₃, attacked in water by F⁻, with no further water molecules", "context": "The cluster is a free molecule that stands for one site of silicon, with no lattice to hold it. The etchant is met in ammonium fluoride and buffered HF. Clusters and etchants are crossed systematically, so this needn't be a workable etch, and one step's rate isn't a film's etch rate.", "cluster_smiles": "[SiH3][SiH:1]([SiH3])[SiH3:2]", "etchant_smiles": "[F-:3]", "numbered_atoms": "1 is the centre, 2 leaves it, and 3 or an atom like it attacks. Protons on N, O, S and halogens are free to move, so the names are of the starting forms.", "total_charge": -1, "method": {"search": "A learned potential (OrbMol-v2), with a correction for the solvent that we fitted to DFT, searched at random for the complexes, intermediates and saddles, with protons passing directly or by way of the other molecules. It kept only paths on which the named etchant breaks the named bond, though a water may bind the centre too, and which leave the cluster's other bonds whole. So an attack by another of the molecules, on another bond or on a capping group may be faster. Most of that search ran on a quicker network that we taught to copy the potential, which then refined the lowest. All structures are closed shells, so no path by way of radicals, or of the solid's own electrons and holes, was searched.", "structures_and_vibrations": "B3LYP-D4 in PySCF, in a C-PCM continuum of water with SMD's radii (but at least 2 Å for metals), then converged the lowest candidates, followed each saddle downhill to both its ends by relaxations in short steps, and gave the vibrations, by differences of its forces. Its basis is def2-SVP on H to F, and def2-TZVP on heavier atoms without the main groups' f functions, with diffuse functions on N, chalcogens and halogens. Every structure, vibration and energy here is from DFT or beyond. ", "energies": "Final energies are single points by PySCF, in the def2-TZVPD basis with density fitting, in SMD's continuum of water at 25 °C, with SMD18's radii for Br and I and at least 2 Å for each metal. Elements past Kr have def2's scalar-relativistic core potentials, and there is no other relativity, no spin–orbit coupling and no counterpoise correction. The second continuum is C-PCM, with 1.2 times the van der Waals radii (1.32 Å for H, and at least 2.4 Å for metals) and no surface tensions. The values in a vacuum are on the same structures. There most ions with two or more negative charges don't bind their last electrons, which only the basis holds in. CCSD(T) is a composite estimate of its basis limit in a vacuum, with ωB97M-V's solvation energy added: Hartree–Fock in quadruple zeta, MP2's correlation extrapolated from triple and quadruple zeta (both by PySCF), and Psi4's DLPNO-CCSD(T) less its local MP2 in triple zeta, with its normal cut-offs, but for a tight one on pairs and looser ones on triples. The bases are jun-cc-pV(n+d)Z for H, B to F and Al to Cl, cc-pwCVnZ for the d block, and aug-cc-pwCVnZ less its highest diffuse shell for the heavier p block, with core potentials from Cu on. The d block's outer cores and the heavier p block's d shells are correlated, and other cores are frozen. On 14 small reactions of ours, the local approximation was 0.014 eV (0.6% of their mean size) from canonical CCSD(T) on average, and at most 0.04 eV (3%), and bound every complex a little too weakly.", "charges_and_bond_orders": "Charges, Wiberg's bond orders (both in intrinsic atomic orbitals) and frontier levels are ωB97M-V's in SMD. Atoms are numbered by their lines in that point's own structure, and angles are in degrees.", "free_energies": "A free energy adds to each method's energy the zero-point and thermal terms of a rigid rotor and harmonic oscillator, with Grimme's free-rotor entropy for soft modes, at 1 mol/L. Each state is the lowest arrangement that was found for it, with no symmetry number or entropy of conformers, so values are for one bond. Changes of conformer and of hydrogen bonds, the moves of protons away from an intermediate's centre or within the reactants' and products' complexes, and a metal's uptake of water are all taken to be fast.", "barriers_and_rates": "The barrier is the largest rise in free energy along the path, from the separate reactants, their complex, or any intermediate that is reached before that rise's top. B3LYP-D4, with estimated thermal terms, judges which minima off the path are so reached. But where such a minimum seemed deep enough to raise the barrier, and its way in lay within about 30 kJ/mol of that top, ωB97M-V at 25 °C settles it for all methods. Every method's barrier is along the path that is lowest by ωB97M-V, which needn't be its own lowest. Rates are Eyring's, with no tunnelling or recrossing. The continuum is that of pure water at 25 °C at every temperature, which is a rough stand-in for a hot or concentrated bath, and its own entropy is counted in the energy. Bringing molecules together costs a gas's entropy here, so a barrier from the separate reactants probably grows too fast with temperature, by roughly 15 kJ/mol in 100 K, and these rates give no reliable activation energy."}, "known_errors": "These calculations missed their check against measurements, in every method. On 31 measured rates of molecules in water, ωB97M-V's barriers are 13 kJ/mol (17%) off on average, which is over a hundredfold in rate. It orders 49 of 53 clearly different pairs of molecules' rates rightly, but its differences are about as far off as the measured ones are large. Against 19 etch rates of Si, Ge and their compounds, each taken as one site's barrier, it's 27 kJ/mol (30%) off, and orders only 16 of 21 clear pairs rightly, so it doesn't predict selectivities. Its 22 activation energies are 30 kJ/mol (51%) too low on average. No molecule tested an oxidation, fluoride's attack on Si, or any bond of Si or Ge but Si–O, and nothing tested HfO₂, ZrO₂, a low-k film or any III–V compound but AlN. For Si–Si and Si–H bonds, ωB97M-V's barriers are 4 kJ/mol (5%) off on average against five etch rates of silicon, in baths with no oxidant. The continuum alone hydrates a small ion too weakly, so with few waters the separate reactants lie too high, by tens of kJ/mol where there are none, and the levels above them are too low. The barrier can still be much higher, with so little water to carry a proton or hydrate the group that leaves. In our own tests, three new searches in place of the one, with an earlier and less thorough way of following them up, moved 102 barriers by 4 kJ/mol (6%) on average, 13 of them by over 10, and by at most 26. Converging and vibrating the structures again in a triple-zeta basis on every atom moved 21 smaller cases' barriers by 1.2 kJ/mol (1.4%) on average, and by at most 4. The forces leave out the grid's response. Adding it, on a finer grid, moved 34 structures' free energies by 0.3 kJ/mol on average (0.4% of a typical barrier), and by at most 3.", "separate_reactants": {"about": "The zero of every level is the cluster alone at 1 mol/L, and the etchant together with its waters at 1 mol/L, each in the continuum.", "cluster": {"centre": "Si2", "centre's_charge": -0.0, "centre's_neighbours": [{"atoms": "Si2–Si4", "group": "SiH₃, which leaves", "length_ang": 2.346, "bond_order": 1.0, "charge": 0.41}, {"atoms": "Si2–Si1", "group": "SiH₃", "length_ang": 2.346, "bond_order": 1.0, "charge": 0.41, "angle_from_the_leaving_atom": 110}, {"atoms": "Si2–Si3", "group": "SiH₃", "length_ang": 2.346, "bond_order": 1.0, "charge": 0.41, "angle_from_the_leaving_atom": 110}, {"atoms": "Si2–H8", "group": "H", "length_ang": 1.491, "bond_order": 0.96, "charge": -0.09, "angle_from_the_leaving_atom": 109}], "highest_filled_eV": -9.767, "lowest_empty_eV": 1.078}, "etchant_with_its_waters": {"molecules": "F⁻", "highest_filled_eV": -10.196}}, "mechanism": "associative: the centre takes a new group, and the bond breaks afterwards", "lowest_path_found": [{"point": "the reactants' complex", "molecules": "Si₄H₁₀ + F⁻", "free_energy_at_25_C_kJ_per_mol": {"ωB97M-V": -3.1, "PBE0-D3(BJ)": 6.8, "r²SCAN-D4": -4.8, "LC-ωPBE-D3(BJ)": 8.2, "CCSD(T)": 4.7, "ωB97M-V in C-PCM": -3.5}, "energy_without_thermal_terms_by_ωB97M-V_kJ_per_mol": -33.4, "centre": "Si2", "centre's_charge": 0.09, "centre's_neighbours": [{"atoms": "Si2–Si4", "group": "SiH₃, which leaves", "length_ang": 2.329, "bond_order": 0.99, "charge": 0.43}, {"atoms": "Si2–Si1", "group": "SiH₃", "length_ang": 2.33, "bond_order": 0.99, "charge": 0.43, "angle_from_the_leaving_atom": 111}, {"atoms": "Si2–Si3", "group": "SiH₃", "length_ang": 2.33, "bond_order": 0.99, "charge": 0.43, "angle_from_the_leaving_atom": 112}, {"atoms": "Si2–H9", "group": "H", "length_ang": 1.512, "bond_order": 0.89, "charge": -0.18, "angle_from_the_leaving_atom": 107}]}, {"point": "saddle 1", "what": "Between the two ends of its descents, Si2–F5 forms.", "unstable_mode_per_cm": "82i", "that_mode_mostly_changes": ["Si2–F5"], "free_energy_at_25_C_kJ_per_mol": {"ωB97M-V": -0.7, "PBE0-D3(BJ)": 8.0, "r²SCAN-D4": -3.1, "LC-ωPBE-D3(BJ)": 11.4, "CCSD(T)": 7.4, "ωB97M-V in C-PCM": -1.4}, "energy_without_thermal_terms_by_ωB97M-V_kJ_per_mol": -29.1, "centre": "Si2", "centre's_charge": 0.13, "centre's_neighbours": [{"atoms": "Si2–Si4", "group": "SiH₃, which leaves", "length_ang": 2.328, "bond_order": 0.99, "charge": 0.42}, {"atoms": "Si2–Si1", "group": "SiH₃", "length_ang": 2.328, "bond_order": 0.99, "charge": 0.42, "angle_from_the_leaving_atom": 117}, {"atoms": "Si2–Si3", "group": "SiH₃", "length_ang": 2.337, "bond_order": 0.99, "charge": 0.41, "angle_from_the_leaving_atom": 115}, {"atoms": "Si2–F5", "group": "F", "length_ang": 2.276, "bond_order": 0.12, "charge": -0.81, "hydrogen_bonds_accepted": 0, "angle_from_the_leaving_atom": 74}, {"atoms": "Si2–H9", "group": "H", "length_ang": 1.528, "bond_order": 0.86, "charge": -0.21, "angle_from_the_leaving_atom": 104}], "other_imaginary_modes_counted_as_real_per_cm": ["41i"]}, {"point": "intermediate 1", "what": "an adduct", "molecules": "Si₄H₁₀F⁻", "free_energy_at_25_C_kJ_per_mol": {"ωB97M-V": -24.7, "PBE0-D3(BJ)": -21.3, "r²SCAN-D4": -29.3, "LC-ωPBE-D3(BJ)": -8.3, "CCSD(T)": -18.3, "ωB97M-V in C-PCM": -27.0}, "energy_without_thermal_terms_by_ωB97M-V_kJ_per_mol": -49.6, "centre": "Si2", "centre's_charge": 0.45, "centre's_neighbours": [{"atoms": "Si2–Si4", "group": "SiH₃, which leaves", "length_ang": 2.341, "bond_order": 0.96, "charge": 0.33}, {"atoms": "Si2–Si1", "group": "SiH₃", "length_ang": 2.341, "bond_order": 0.96, "charge": 0.33, "angle_from_the_leaving_atom": 116}, {"atoms": "Si2–Si3", "group": "SiH₃", "length_ang": 2.531, "bond_order": 0.73, "charge": 0.12, "angle_from_the_leaving_atom": 88}, {"atoms": "Si2–F5", "group": "F", "length_ang": 1.794, "bond_order": 0.33, "charge": -0.71, "hydrogen_bonds_accepted": 0, "angle_from_the_leaving_atom": 95}, {"atoms": "Si2–H9", "group": "H", "length_ang": 1.497, "bond_order": 0.88, "charge": -0.17, "angle_from_the_leaving_atom": 122}]}, {"point": "held point 1", "what": "No lower saddle was found for this part, in which Si2–Si4 breaks. In its place this is the structure relaxed with Si2–Si4 held apart, from which DFT falls to the bonded side when it's let go.", "force_left_on_that_bond_eV_per_ang": 0.06, "free_energy_at_25_C_kJ_per_mol": {"ωB97M-V": 38.3, "PBE0-D3(BJ)": 51.9, "r²SCAN-D4": 42.1, "LC-ωPBE-D3(BJ)": 69.2, "CCSD(T)": 43.5, "ωB97M-V in C-PCM": 37.5}, "energy_without_thermal_terms_by_ωB97M-V_kJ_per_mol": 19.3, "centre": "Si2", "centre's_charge": 0.72, "centre's_neighbours": [{"atoms": "Si2–Si4", "group": "SiH₃, which leaves", "length_ang": 3.818, "bond_order": 0.05, "charge": -0.35}, {"atoms": "Si2–Si1", "group": "SiH₃", "length_ang": 2.356, "bond_order": 0.95, "charge": 0.36, "angle_from_the_leaving_atom": 174}, {"atoms": "Si2–Si3", "group": "SiH₃", "length_ang": 2.35, "bond_order": 0.97, "charge": 0.35, "angle_from_the_leaving_atom": 67}, {"atoms": "Si2–F5", "group": "F", "length_ang": 1.648, "bond_order": 0.59, "charge": -0.6, "hydrogen_bonds_accepted": 0, "angle_from_the_leaving_atom": 81}, {"atoms": "Si2–H9", "group": "H", "length_ang": 1.483, "bond_order": 0.92, "charge": -0.14, "angle_from_the_leaving_atom": 67}]}, {"point": "the products' complex", "molecules": "Si₃H₇F + SiH₃⁻", "free_energy_at_25_C_kJ_per_mol": {"ωB97M-V": 23.2, "PBE0-D3(BJ)": 35.0, "r²SCAN-D4": 26.1, "LC-ωPBE-D3(BJ)": 53.3, "CCSD(T)": 30.5, "ωB97M-V in C-PCM": 24.8}, "energy_without_thermal_terms_by_ωB97M-V_kJ_per_mol": 1.0, "centre": "Si2", "centre's_charge": 0.68, "centre's_neighbours": [{"atoms": "Si2–Si4", "group": "SiH₃, which leaves", "length_ang": 3.685, "bond_order": 0.07, "charge": -0.28}, {"atoms": "Si2–Si1", "group": "SiH₃", "length_ang": 2.346, "bond_order": 0.97, "charge": 0.37}, {"atoms": "Si2–Si3", "group": "SiH₃", "length_ang": 2.346, "bond_order": 0.97, "charge": 0.37}, {"atoms": "Si2–F5", "group": "F", "length_ang": 1.678, "bond_order": 0.53, "charge": -0.62, "hydrogen_bonds_accepted": 0}, {"atoms": "Si2–H9", "group": "H", "length_ang": 1.484, "bond_order": 0.92, "charge": -0.15}]}], "barrier": {"at_25_C_kJ_per_mol": {"ωB97M-V": 63.0, "PBE0-D3(BJ)": 73.2, "r²SCAN-D4": 71.4, "LC-ωPBE-D3(BJ)": 77.5, "CCSD(T)": 61.8, "ωB97M-V in C-PCM": 64.5}, "range_over_the_methods_kJ_per_mol": 15.7, "that_range_as_percent_of_ωB97M-V's_barrier": 25, "by_ωB97M-V_it_runs": "from intermediate 1 to held point 1", "its_parts_by_ωB97M-V_kJ_per_mol": {"energy_in_a_vacuum": 101.7, "the_continuum": -32.7, "zero_point_energy": -4.5, "thermal_enthalpy": -0.1, "minus_T_times_entropy": -1.3}, "the_same_rise_by_the_structures'_B3LYP-D4_kJ_per_mol": 64.8}, "rates": [{"celsius": 25, "barrier_by_ωB97M-V_kJ_per_mol": 63.0, "log10_of_the_rate_per_second_with_1_mol_per_L_of_etchant": {"ωB97M-V": 1.8, "PBE0-D3(BJ)": 0.0, "r²SCAN-D4": 0.3, "LC-ωPBE-D3(BJ)": -0.8, "CCSD(T)": 2.0, "ωB97M-V in C-PCM": 1.5}, "log10_of_the_dilute_rate_constant_from_the_separate_reactants_by_ωB97M-V_L_per_mol_s": 6.1}, {"celsius": 80, "barrier_by_ωB97M-V_kJ_per_mol": 62.9, "log10_of_the_rate_per_second_with_1_mol_per_L_of_etchant": {"ωB97M-V": 3.6, "PBE0-D3(BJ)": 2.1, "r²SCAN-D4": 2.3, "LC-ωPBE-D3(BJ)": 1.4, "CCSD(T)": 3.7, "ωB97M-V in C-PCM": 3.3}}], "net_reaction": {"about": "That bond's reaction with the neutral reagent, between separate molecules in the continuum with no explicit water, each at 1 mol/L but for water, which is pure. Against eight measured equilibria, ωB97M-V's net reactions are 28 kJ/mol (109%) too favourable for the four in which HF replaces a borate's OH, and 6 (47%) off on average for the rest. Against the NBS tables (Wagman et al., J. Phys. Chem. Ref. Data 11, Suppl. 2, 1982), ωB97M-V in SMD hydrates a lone HF 14 kJ/mol (43%) too weakly, and a water 4 kJ/mol (16%) too strongly, which by itself makes the side with HF too high.", "smiles": "F + [SiH3][SiH]([SiH3])[SiH3] >> F[SiH]([SiH3])[SiH3] + [SiH4]", "free_energy_at_25_C_kJ_per_mol": {"ωB97M-V": -92.4, "PBE0-D3(BJ)": -68.5, "r²SCAN-D4": -85.0, "LC-ωPBE-D3(BJ)": -76.4, "CCSD(T)": -84.6, "ωB97M-V in C-PCM": -93.7}, "energy_without_thermal_terms_by_ωB97M-V_kJ_per_mol": -83.6}, "other_saddles_or_held_points": {"about": "These are the structures' own B3LYP-D4 energies, with no thermal terms, above the reactants' complex. None is on the paths above.", "list": [{"between": ["the reactants' complex", "a side reaction's product"], "is_a_saddle": true, "energy_kJ_per_mol": 2.1, "changing_bonds_ang": ["Si–F 2.38"]}, {"between": ["intermediate 1", "a side reaction's product"], "is_a_saddle": true, "energy_kJ_per_mol": 5.3, "changing_bonds_ang": ["Si–F 2.77", "Si–F 2.29"]}]}, "starts_in_the_search": 12025, "doubts": ["Some of these results are doubtful; see the notes after them."], "series": ["Si–SiH₃, with H or SiH₃ on the centre, in which what changes is the number of SiH₃ groups on the centre", "SiH–SiH₃, with SiH₃ or GeH₃ on the centre, in which what changes is the number of GeH₃ groups on the centre", "MH with three M′H₃ groups, one of which leaves, in which what changes is the elements M and M′", "SiH–SiH₃, with SiH₃ or OSiH₃ on the centre, in which what changes is the number of OSiH₃ groups on the centre", "SiH(SiH₃)₂–SiH₃ with each etchant"], "structures_ang": {"the separate cluster": ["Si -0.854 -2.035 -0.219", "Si -0.554 0.232 0.304", "Si -0.176 1.452 -1.663", "Si 1.281 0.477 1.745", "H 0.366 -2.557 -0.890", "H -1.093 -2.835 1.012", "H -2.010 -2.222 -1.136", "H -1.780 0.748 0.977", "H 1.048 0.942 -2.337", "H 0.017 2.896 -1.365", "H -1.322 1.314 -2.602", "H 1.491 1.907 2.096", "H 1.077 -0.292 3.001", "H 2.510 -0.028 1.078"], "the reactants' complex": ["Si -0.706 -1.301 -1.659", "Si -0.676 0.125 0.183", "Si 0.289 2.180 -0.341", "Si 0.373 -0.872 2.008", "F 1.647 -0.292 -0.430", "H -0.069 -0.683 -2.854", "H -2.095 -1.665 -2.082", "H -0.018 -2.590 -1.379", "H -2.113 0.387 0.573", "H 0.772 2.229 -1.748", "H 1.430 2.507 0.556", "H -0.673 3.320 -0.205", "H -0.553 -1.063 3.170", "H 1.501 -0.051 2.524", "H 0.891 -2.228 1.682"], "saddle 1": ["Si -1.749 -1.190 -0.854", "Si 0.293 -0.369 -0.096", "Si 0.503 -0.188 2.225", "Si 1.279 1.345 -1.325", "F -1.161 1.378 0.005", "H -2.206 -0.485 -2.084", "H -2.821 -1.060 0.171", "H -1.706 -2.643 -1.212", "H 1.251 -1.544 -0.289", "H -0.376 0.825 2.866", "H 1.908 0.154 2.597", "H 0.210 -1.498 2.880", "H 1.506 2.566 -0.504", "H 2.619 0.975 -1.881", "H 0.448 1.734 -2.498"], "intermediate 1": ["Si 0.266 2.152 0.155", "Si -0.768 0.204 -0.631", "Si 1.523 -0.870 -0.678", "Si -1.367 -1.365 1.000", "F -2.403 0.933 -0.757", "H 1.286 2.654 -0.813", "H -0.628 3.313 0.454", "H 1.001 1.849 1.417", "H -0.813 -0.124 -2.090", "H 2.459 -0.211 -1.659", "H 1.495 -2.295 -1.168", "H 2.365 -0.965 0.568", "H -2.752 -1.264 1.553", "H -0.438 -1.251 2.162", "H -1.227 -2.760 0.487"], "held point 1": ["Si -0.746 0.745 2.952", "Si -0.619 0.414 0.623", "Si 0.947 -1.259 0.098", "Si -0.020 0.022 -3.128", "F -2.135 -0.053 0.177", "H -1.085 -0.527 3.645", "H 0.582 1.205 3.442", "H -1.765 1.766 3.319", "H -0.336 1.706 -0.048", "H 1.646 -1.638 1.366", "H 1.987 -0.798 -0.852", "H 0.274 -2.482 -0.404", "H 0.976 -0.881 -3.868", "H 0.960 1.184 -2.923", "H -0.667 0.597 -4.398"], "the products' complex": ["Si -1.314 -0.020 -1.677", "Si 0.087 1.304 -0.339", "Si 2.031 0.256 0.452", "Si -1.285 -1.173 2.020", "F 0.657 2.491 -1.378", "H -0.718 -1.367 -1.867", "H -1.481 0.596 -3.026", "H -2.667 -0.169 -1.081", "H -0.627 2.122 0.672", "H 2.048 -1.176 0.059", "H 2.149 0.357 1.930", "H 3.240 0.903 -0.138", "H -0.670 -0.155 1.014", "H 0.083 -1.738 2.423", "H -1.534 -2.230 0.937"]}, "notes_on_the_results": {"doubts": ["The highest point of the climb is held point 1, and no saddle, so the barrier is only a rough one."]}, "run_times": ["search by a learned potential (OrbMol-v2) plus a model of solvation, 3 runs (11 to 15 atoms): 21 to 1,243 s each on 16 vCPUs (AMD EPYC).", "convergence of saddles, with the descents to their ends, by B3LYP-D4 in C-PCM water, in PySCF, 5 runs (15 atoms): 199 to 1,162 s each on 4 vCPUs (AMD EPYC, Intel Xeon).", "relaxation of the lowest candidates by B3LYP-D4 in C-PCM water, in PySCF, 8 runs (1 to 15 atoms): 10 to 136 s each on 4 vCPUs (AMD EPYC, Intel Xeon).", "vibrations by B3LYP-D4 in C-PCM water, in PySCF, 6 runs (14 to 15 atoms): 98 to 216 s each on 16 vCPUs (AMD EPYC, Intel Xeon).", "search by a learned potential (OrbMol-v2) plus a model of solvation, 2 runs (2 to 5 atoms): 11 to 16 s each on 4 vCPUs (AMD EPYC).", "vibrations by B3LYP-D4 in C-PCM water, in PySCF, 3 runs (2 to 11 atoms): 7 to 182 s each on 4 vCPUs (AMD EPYC).", "def2-TZVPD single points in PySCF, in four functionals in SMD water, and in ωB97M-V also in C-PCM and a vacuum, 10 runs (1 to 15 atoms): 8 to 288 s each on 4 vCPUs (AMD EPYC, Intel Xeon)."]}